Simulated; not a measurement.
{"material": "amorphous SiO₂/largely crystalline HfO₂ with an oxide layer of 75% Gd and 25% Ba", "family": "dipole layers between amorphous silica and largely crystalline hafnia", "design": {"dopant": "Ba", "codopant": "Gd", "share": 75}, "added_cations_1e14_per_cm2": {"Ba": 1.81, "Gd": 5.44}, "method": "Learned potentials made this structure. NEP89 quenched the two films, and PET-MAD relaxed them, and then, with every mass set to 25 u, melted the middle of the stack at 5000 K, held it at 3200 K for 4.5 ps, cooled it to 1400 K in 9 ps and then to 100 K, and relaxed it. r²SCAN in VASP at 420 eV (PAW, Γ point, dipole correction) then relaxed it for up to 12 steps, towards 0.12 eV/Å. Atoms tagged 0 stayed where the potentials put them, and those tagged 2 moved as one body. A threshold shift is the vacuum step of a blank, which is the same stack with a layer of HfO₂, less this stack's. The learned potential is poor for open 4f shells, so it melted Y in place of Gd, and only the DFT relaxation tells the two apart. There Gd is trivalent, with its 4f electrons held in the core, so their levels are left out of the gap. Our DFT code has no PAW file of Eu, Gd or Yb with 4f in the core, so VASP calculated these cells. The undoped ones are our DFT code's.", "check_against_measurements": "This method missed its check: for six elements, differences between mean shifts were 0.32 V off, where 0.25 was allowed and predicting no change gives 0.44. That supports a large change's direction, and not its size. The other quantities are unchecked. No measured shift was compared for Ba. Measured with Gd alone, in other stacks: about −0.35 V from a cap of unknown dose, though +0.11 V without the gate's silicon overlayer (Caraveo-Frescas et al., Applied Physics Letters, 2012).", "limits": "There is no silicon channel, gate metal or fixed charge, and the layer was put at the interface by hand. The potentials have no explicit long-range electrostatics. PET-MAD's energies favour large dipoles more than r²SCAN's do, so it probably exaggerates differences between layers. The slab's free faces can set its gap. The melt's height is fixed by an assumed volume for each oxide, which the added thickness mostly repeats.", "note": "This is one small glass. Its step scatters from glass to glass by 0.6 to 1.2 V, depending on the layer, so only the mean of many is a prediction. A state's shares are of its weight inside VASP's PAW spheres, and another division would give other shares.", "zero_of_the_shifts": "The blank only adds HfO₂ to HfO₂, which should shift nothing, yet its vacuum step lies 0.26 ± 0.05 V from that of the stack with no layer, for an unknown cause. So the zero of these shifts is unsure by about that much, and those from the blank were mostly more negative than the measured ones.", "threshold_shift_of_all_cells_V": {"mean": -0.857, "standard_error": 0.074, "cells": 128, "mean_from_the_stack_with_no_layer": -0.592}, "r2SCAN": {"vacuum_step_hafnia_less_silica_eV": -1.0, "slab_gap_eV": 3.955, "highest_filled_state_shares": {"O": 0.98, "Si": 0.01, "Hf": 0.0, "Gd": 0.0, "Ba": 0.01}, "lowest_empty_state_shares": {"O": 0.14, "Si": 0.0, "Hf": 0.85, "Gd": 0.0, "Ba": 0.0}, "threshold_shift_V": -0.593, "largest_force_left_eV_per_angstrom": 0.228, "dopants": {"Ba": {"effective_coordination_number": 5.58, "oxygen_bond_angstrom": 2.748, "share_of_its_oxygens_on_Si": 0.55, "share_of_its_oxygens_on_Hf": 0.64}, "Gd": {"effective_coordination_number": 5.78, "oxygen_bond_angstrom": 2.302, "share_of_its_oxygens_on_Si": 0.38, "share_of_its_oxygens_on_Hf": 0.77}}, "Si_O_Si_bridges": 43, "oxygens_on_one_Si": 10, "O_O_bonds": 0}, "structure_from_the_learned_potentials": {"cell_angstrom": [10.5, 10.5, 29.0], "elements": "O O O Si O O Si O O Si Si Si O O Si Si O Si O Si O Si Si Si O O Si O Si O O O Si Si O O Si O O Si O O Si O O O O O O O O O O Si O Si Si O O Si O O O O O O O O Si O O O O O O O Hf Hf Hf Hf Hf Hf O Hf O Hf O O O O Hf O Hf O O O Hf O O Hf O O O O O O Hf Hf O O O O Hf Hf O O O O O O O O O O Hf O O O O O Hf Hf Hf Hf O Hf O Hf O O O O O Hf Gd O Gd O O O O O Gd O Ba O Gd O O O Gd Gd Ba", "tags": "1001000010000011101111011111001000101000010000101111001100011000011101012112222121111112122211222211221111112121212121112122212122112222121212211111111111111111111", "positions_angstrom": [[0.463, 1.087, 12.372], [1.394, 6.51, 7.353], [8.62, 4.161, 5.096], [10.095, 5.754, 10.393], [8.257, 10.079, 8.636], [5.277, 7.773, 5.568], [3.845, 8.242, 6.136], [9.301, 0.424, 6.534], [5.017, 8.489, 9.983], [4.896, 7.31, 8.846], [1.675, 0.043, 8.722], [8.517, 4.153, 8.224], [9.757, 8.275, 7.267], [2.667, 0.768, 7.685], [8.35, 9.87, 10.251], [7.171, 2.164, 10.928], [5.848, 2.248, 11.931], [6.628, 7.547, 6.422], [4.548, 5.935, 9.608], [0.732, 10.348, 11.417], [4.104, 2.298, 9.95], [5.917, 8.378, 11.335], [4.367, 3.67, 6.139], [5.424, 8.559, 14.177], [9.896, 9.774, 10.657], [5.595, 9.288, 12.644], [7.95, 4.719, 11.904], [1.218, 9.073, 12.362], [2.022, 5.938, 5.971], [6.277, 7.185, 7.989], [7.457, 8.606, 10.845], [3.202, 4.806, 6.004], [3.911, 0.792, 6.674], [8.727, 9.536, 7.185], [6.574, 2.521, 9.44], [3.847, 7.892, 7.74], [0.402, 8.94, 13.788], [3.892, 2.138, 5.716], [4.679, 3.568, 7.728], [0.535, 7.675, 8.074], [0.061, 2.708, 6.265], [8.293, 3.148, 11.552], [7.195, 4.681, 5.766], [7.486, 8.92, 6.354], [1.434, 8.998, 8.318], [0.747, 5.16, 5.254], [3.972, 7.931, 14.331], [3.81, 9.864, 5.893], [10.403, 7.069, 9.459], [7.68, 0.657, 10.962], [6.683, 4.926, 10.887], [3.483, 2.036, 12.692], [7.202, 4.192, 7.304], [10.064, 4.243, 5.916], [0.546, 7.404, 14.219], [5.222, 5.508, 11.024], [5.148, 2.332, 8.657], [7.341, 6.294, 5.705], [0.371, 0.977, 8.52], [4.306, 2.716, 11.512], [1.935, 0.069, 10.317], [2.702, 7.331, 5.381], [9.688, 4.899, 7.367], [8.979, 2.593, 8.341], [5.714, 4.137, 5.288], [0.922, 5.188, 11.01], [4.24, 4.382, 11.677], [8.876, 4.883, 9.624], [9.943, 1.676, 7.389], [5.434, 6.877, 11.892], [5.21, 1.019, 7.67], [0.837, 10.155, 14.794], [9.861, 0.801, 23.904], [0.636, 5.524, 17.475], [10.13, 7.201, 19.281], [1.112, 3.194, 21.888], [2.864, 4.612, 22.369], [1.112, 1.949, 23.476], [8.118, 7.194, 23.479], [9.134, 6.075, 17.4], [6.364, 4.613, 22.369], [8.334, 3.325, 19.495], [5.213, 8.632, 17.726], [8.261, 7.597, 19.987], [6.96, 6.479, 17.042], [1.108, 8.607, 19.631], [7.935, 8.875, 18.546], [8.123, 8.443, 21.896], [2.1, 3.336, 17.983], [1.114, 5.722, 22.089], [9.865, 9.858, 22.382], [1.115, 8.443, 21.896], [1.38, 2.78, 19.827], [0.705, 9.7, 18.082], [9.868, 8.49, 23.858], [2.863, 8.492, 23.852], [8.113, 1.947, 23.474], [2.861, 3.244, 23.844], [8.962, 7.712, 16.267], [7.024, 8.502, 16.677], [9.862, 3.243, 23.849], [4.612, 0.473, 22.085], [10.455, 1.912, 18.579], [8.456, 10.407, 16.571], [6.12, 7.262, 20.011], [2.733, 7.415, 18.855], [4.707, 8.718, 19.657], [3.769, 3.039, 16.55], [4.615, 5.726, 22.081], [8.466, 3.822, 17.506], [6.361, 3.243, 23.84], [8.098, 5.7, 19.237], [2.861, 9.86, 22.378], [9.316, 0.136, 18.504], [2.868, 6.049, 23.897], [6.302, 3.74, 20.002], [8.115, 0.47, 22.09], [10.054, 4.014, 20.254], [2.552, 4.589, 20.208], [9.836, 9.674, 20.294], [2.863, 0.803, 23.9], [7.522, 1.554, 14.328], [1.111, 0.471, 22.091], [4.61, 3.2, 21.886], [6.363, 9.861, 22.377], [3.028, 1.777, 20.197], [6.365, 6.05, 23.896], [5.748, 10.349, 20.112], [8.119, 3.194, 21.888], [8.116, 5.723, 22.085], [9.088, 0.447, 14.798], [4.981, 1.862, 19.978], [4.612, 1.949, 23.47], [4.616, 7.196, 23.475], [9.864, 6.048, 23.901], [9.865, 4.609, 22.374], [7.961, 1.417, 19.272], [1.115, 7.195, 23.48], [4.749, 2.151, 18.094], [6.366, 8.492, 23.849], [2.893, 9.538, 20.268], [4.614, 8.448, 21.893], [6.361, 0.803, 23.898], [2.381, 5.471, 18.444], [5.911, 5.551, 18.645], [10.093, 2.123, 15.114], [7.655, 3.58, 15.282], [5.683, 9.812, 15.226], [7.568, 4.863, 13.462], [9.301, 5.126, 15.542], [3.452, 1.25, 15.474], [9.062, 5.95, 11.763], [8.798, 6.824, 14.214], [4.058, 5.028, 17.462], [2.927, 9.271, 16.401], [2.105, 3.552, 15.322], [0.298, 3.466, 16.674], [9.273, 9.209, 13.654], [5.459, 3.159, 15.4], [6.755, 7.705, 14.583], [1.701, 1.744, 14.082], [5.312, 1.291, 14.195], [2.337, 6.234, 12.872]]}, "structure_after_r2SCAN": {"cell_angstrom": [10.5, 10.5, 29.0], "elements": "O O O Si O O Si O O Si Si Si O O Si Si O Si O Si O Si Si Si O O Si O Si O O O Si Si O O Si O O Si O O Si O O O O O O O O O O Si O Si Si O O Si O O O O O O O O Si O O O O O O O Hf Hf Hf Hf Hf Hf O Hf O Hf O O O O Hf O Hf O O O Hf O O Hf O O O O O O Hf Hf O O O O Hf Hf O O O O O O O O O O Hf O O O O O Hf Hf Hf Hf O Hf O Hf O O O O O Hf Gd O Gd O O O O O Gd O Ba O Gd O O O Gd Gd Ba", "tags": "1001000010000011101111011111001000101000010000101111001100011000011101012112222121111112122211222211221111112121212121112122212122112222121212211111111111111111111", "positions_angstrom": [[0.301, 1.05, 12.255], [1.394, 6.51, 7.353], [8.62, 4.161, 5.096], [10.103, 5.745, 10.42], [8.257, 10.079, 8.636], [5.277, 7.773, 5.568], [3.845, 8.242, 6.136], [9.301, 0.424, 6.534], [4.991, 8.5, 9.969], [4.896, 7.31, 8.846], [1.675, 0.043, 8.722], [8.517, 4.153, 8.224], [9.757, 8.275, 7.267], [2.667, 0.768, 7.685], [8.326, 9.837, 10.244], [7.139, 2.119, 10.925], [5.791, 2.197, 11.894], [6.628, 7.547, 6.422], [4.496, 5.943, 9.589], [0.677, 10.294, 11.36], [4.077, 2.301, 9.913], [5.871, 8.364, 11.327], [4.367, 3.67, 6.139], [5.263, 8.436, 14.117], [9.876, 9.672, 10.591], [5.475, 9.262, 12.631], [7.883, 4.708, 11.795], [1.186, 9.069, 12.333], [2.022, 5.938, 5.971], [6.277, 7.185, 7.989], [7.411, 8.599, 10.844], [3.202, 4.806, 6.004], [3.911, 0.792, 6.674], [8.727, 9.536, 7.185], [6.574, 2.477, 9.429], [3.847, 7.892, 7.74], [0.319, 8.847, 13.702], [3.892, 2.138, 5.716], [4.679, 3.568, 7.728], [0.535, 7.675, 8.074], [0.061, 2.708, 6.265], [8.25, 3.129, 11.518], [7.195, 4.681, 5.766], [7.486, 8.92, 6.354], [1.434, 8.998, 8.318], [0.747, 5.16, 5.254], [3.827, 7.77, 14.231], [3.81, 9.864, 5.893], [10.42, 7.026, 9.448], [7.682, 0.624, 10.977], [6.622, 4.899, 10.768], [3.382, 2.012, 12.609], [7.202, 4.192, 7.304], [10.064, 4.243, 5.916], [0.472, 7.323, 14.161], [5.172, 5.502, 10.997], [5.148, 2.332, 8.657], [7.341, 6.294, 5.705], [0.371, 0.977, 8.52], [4.259, 2.702, 11.476], [1.918, 0.058, 10.315], [2.702, 7.331, 5.381], [9.688, 4.899, 7.367], [8.979, 2.593, 8.341], [5.714, 4.137, 5.288], [0.888, 5.173, 11.12], [4.217, 4.362, 11.666], [8.889, 4.857, 9.636], [9.943, 1.676, 7.389], [5.453, 6.852, 11.866], [5.21, 1.019, 7.67], [0.682, 10.069, 14.735], [9.634, 0.596, 23.742], [0.493, 5.387, 17.364], [9.914, 7.039, 19.095], [0.885, 2.99, 21.727], [2.638, 4.407, 22.208], [0.885, 1.744, 23.314], [7.891, 6.989, 23.318], [8.988, 5.948, 17.296], [6.137, 4.408, 22.207], [8.085, 3.192, 19.372], [5.023, 8.312, 17.616], [8.052, 7.461, 19.837], [6.831, 6.313, 16.867], [0.897, 8.412, 19.503], [7.72, 8.756, 18.417], [7.896, 8.238, 21.735], [1.933, 3.183, 17.848], [0.887, 5.517, 21.927], [9.638, 9.653, 22.22], [0.888, 8.239, 21.734], [1.179, 2.596, 19.676], [0.522, 9.504, 17.962], [9.641, 8.285, 23.697], [2.636, 8.287, 23.69], [7.886, 1.742, 23.312], [2.634, 3.04, 23.683], [8.811, 7.594, 16.202], [6.846, 8.345, 16.577], [9.635, 3.038, 23.688], [4.386, 0.269, 21.924], [10.364, 1.677, 18.401], [8.339, 10.276, 16.433], [5.952, 7.144, 19.905], [2.558, 7.224, 18.775], [4.466, 8.518, 19.528], [3.597, 2.92, 16.428], [4.388, 5.521, 21.919], [8.303, 3.669, 17.385], [6.134, 3.038, 23.678], [7.894, 5.565, 19.093], [2.634, 9.655, 22.217], [9.146, -0.031, 18.358], [2.641, 5.844, 23.736], [6.088, 3.607, 19.883], [7.888, 0.265, 21.928], [9.838, 3.824, 20.085], [2.358, 4.395, 20.071], [9.614, 9.457, 20.144], [2.636, 0.599, 23.739], [7.358, 1.413, 14.232], [0.884, 0.267, 21.93], [4.384, 2.995, 21.724], [6.136, 9.656, 22.216], [2.804, 1.571, 20.035], [6.138, 5.845, 23.735], [5.467, 10.19, 19.903], [7.892, 2.99, 21.726], [7.889, 5.518, 21.924], [8.938, 0.327, 14.662], [4.74, 1.696, 19.856], [4.385, 1.745, 23.308], [4.389, 6.991, 23.314], [9.637, 5.843, 23.74], [9.638, 4.405, 22.212], [7.848, 1.274, 19.128], [0.888, 6.99, 23.319], [4.549, 2.054, 17.982], [6.139, 8.287, 23.688], [2.663, 9.356, 20.127], [4.387, 8.243, 21.732], [6.134, 0.598, 23.737], [2.212, 5.292, 18.314], [5.7, 5.459, 18.475], [9.906, 2.013, 14.956], [7.482, 3.49, 15.158], [5.466, 9.655, 15.223], [7.436, 4.818, 13.342], [9.205, 5.009, 15.441], [3.261, 1.139, 15.397], [8.992, 5.95, 11.725], [8.689, 6.736, 14.112], [3.842, 4.902, 17.255], [2.739, 9.158, 16.316], [1.963, 3.513, 15.16], [0.079, 3.309, 16.581], [9.186, 9.103, 13.533], [5.268, 3.038, 15.283], [6.625, 7.63, 14.493], [1.546, 1.649, 13.972], [5.153, 1.131, 14.097], [2.245, 5.689, 13.329]]}, "run_times": ["melt and quench of 2 cells with the learned potential PET-MAD, 64 runs (163 atoms): 2,073 to 5,103 s each on 4 vCPUs (AMD EPYC, Intel Xeon).", "r²SCAN relaxation in VASP, 128 runs (163 atoms): 1,079 to 4,768 s each on 16 vCPUs (AMD EPYC, Intel Xeon).", "HSE06 single point in VASP, 4 runs (163 atoms): 1,829 to 2,457 s each on 16 vCPUs (AMD EPYC, Intel Xeon)."]}